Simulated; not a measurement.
{"formula": "TaV2Sb", "space_group": "Ama2", "property": "Mössbauer parameters", "of": {"nucleus": "121Sb"}, "method": {"name": "r²SCAN", "program": "dft", "known_error": "In our tests its isomer shifts missed 16 measured ones by 0.5 mm/s on average, and its quadrupole couplings missed 83 measured ones of various elements, three of them Sb's, by 10% in the median."}, "notes": ["The parameters are for atoms at rest. Velocities are for the γ ray of 37.13 keV. The coupling is eQVzz, for the ground level's tabulated quadrupole moment Q of −543 mb (Stone, IAEA, INDC(NDS)-0833, 2021).", "The hyperfine field rests on the calculated magnetic order, leaves out its orbital and dipolar parts, and isn't given as a value. At Sb in Pd₂MnSb it was 15% too large (Phys. Rev. C 13, OSTI 7362589).", "The isomer shift is against InSb, from the density at the nucleus by a straight line that is fitted to the measured shifts of 16 sites. In our tests that line put InSb itself at +0.47 mm/s, and not at zero. How well it ranks similar crystals hasn't been tested.", "Spin–orbit coupling is left out, which can move the gradients at and beside Ta and Sb. In our tests it moved some heavy elements' by next to nothing, and Bi's in Bi₂Se₃ by over half.", "The gradients are those of the magnetic state, whose order, uneven filling of the orbitals or slight distortion can give a site a gradient or an asymmetry that the structure's symmetry forbids."], "caution": "The crystal's structure or ground state is in some doubt; see the notes after the results.", "structure": {"cell": {"a": 5.017, "b": 7.118, "c": 7.189}, "sites": [["Ta", "4b", 0.25, 0.1227, 0], ["V", "4a", 0, 0, 0.3627], ["V", "4b", 0.25, 0.3694, 0.2542], ["Sb", "4b", 0.25, 0.2354, 0.6214]], "relaxed_in": "r²SCAN", "starting_structure": "a calculated one from the Open Quantum Materials Database"}, "values": {"sites": {"Sb": {"isomer_shift_mm_per_s": 3.62, "quadrupole_coupling_mm_per_s": -1.16, "Vzz_1e21_V_per_m2": 2.63, "asymmetry": 0.3, "Vzz_axis": "at 57° to its shortest bond (to V)", "contact_hyperfine_field_T": null}}}, "ground_state": {"method": "r²SCAN", "program": "dft", "energy_above_hull_meV_per_atom": 35, "magnetic_order": "antiferromagnetic", "kind_of_order_is_decided_in_this_method": false}, "notes_on_the_results": {"notes": ["At Sb the calculation gives a contact hyperfine field of zero.", "By Löwdin's projections, Sb's valence shell holds 1.41 s and 3.70 p electrons, of which the p orbital along the axis of Vzz holds 1.24 electrons, and the two across it 1.23 each on average. These counts move charge from anions to cations, so they compare only between sites with like neighbours, and to about 0.03 electron. In our tests an imbalance of under 0.2 electron followed the gradient poorly. In a few test crystals an s electron was worth about −19 mm/s of shift, and a p electron +1.", "The remaining notes are on the crystal's structure and ground state.", "The magnetic order is undecided, since the lowest states are too close to rank with confidence. DFT often gives a metal weak moments that the real one lacks, so this one's may not be real."]}, "run_times": {"this_property": ["r²SCAN single point with electric field gradients, 2 runs (8 atoms, spin-polarised): 4.3 min (1,458 k-points) and 8.2 min (3,072 k-points) on 16 vCPUs (AMD EPYC).", "r²SCAN single point (8 atoms, 700 k-points, spin-polarised): 2.7 min on 16 vCPUs (AMD EPYC).", "Together these used 4.0 vCPU-hours."]}}